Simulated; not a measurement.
{"series": "infrared bands: on β-Si₃N₄(0001) with 6.0 NH₂ and 6.0 NH per nm²: NH₃ replaces one Cl of grafted HfCl₄ after another", "what_changes": "the number of ligands already replaced", "about": "These values are gathered from the members' own records, and the series may have further members that aren't given here. A pair of members is compared in the methods that have both. The methods disagree on it if two put it in opposite orders, each by more than any stated margin, and it's otherwise too close to tell if one is within that margin. Signs are counted likewise. A percentage is null where the mean size is within the margin. Agreement between methods doesn't show that they're right.", "quantities": [{"quantity": "the harmonic wavenumber of the mean N–H stretch of NH₂ on M, after the step, in cm⁻¹", "methods_and_checks": ["Plane-wave PAW DFT on slabs in VASP 6.6.1, with each method's force constants at its own minimum, for the atoms around the named group alone. In the quantity's name, M stands for an added group's central atom, A for one of the face's own atoms other than C, N, O or a chalcogen, and Hal for a halogen. A mean is over r²SCAN+rVV10's modes of that motion, by our code's assignment, whatever their phase or intensity, so neither it nor a highest mode need be where a member's band peaks. The other methods' modes are matched to those. Anharmonicity, which these values lack, lowers a stretch of H by about 4%, or more if it's hydrogen-bonded. Against 27 measured bands of groups on oxides and nitrides, mostly as powders or films, r²SCAN+rVV10's wavenumbers (with anharmonicity for stretches of H, and otherwise harmonic) are a median 1.5% off, or 27 cm⁻¹, with 11 too high. 25 are within 6%, and the worst is 9% off. Of 24 differences of 20 cm⁻¹ or more between like bands, 19 have the right sign, and their median error is 60%. 2 more measured bands couldn't be matched with a calculated one. 1 hadn't finished, and couldn't turn the verdict. That missed our marks, which were a median of 2.5%, nine in ten within 6%, four signs in five, and differences to 50%."], "members": [{"member": "0", "note": "Here it's the mean N–H stretch of NH₂ on Hf.", "r²SCAN+rVV10": 3483.0, "rev-vdW-DF2": 3382.0, "PBEsol": 3399.0}, {"member": "1", "note": "Here it's the mean N–H stretch of NH₂ on Hf.", "r²SCAN+rVV10": 3499.0, "rev-vdW-DF2": 3396.0, "PBEsol": 3419.0}, {"member": "2", "note": "Here it's the mean N–H stretch of NH₂ on Hf. Its own record lists a doubt.", "r²SCAN+rVV10": 3521.0, "rev-vdW-DF2": 3417.0, "PBEsol": 3443.0}], "agreement": {"margin": 10.0, "all methods": {"on_each_member's_sign": {"agree": 3, "disagree": 0}, "on_each_pair's_order": {"agree": 3, "disagree": 0}}, "rev-vdW-DF2 against r²SCAN+rVV10": {"on_each_member's_sign": {"agree": 3, "disagree": 0}, "on_each_pair's_order": {"agree": 3, "disagree": 0}, "mean_difference": -103.0, "mean_absolute_difference_as_percent_of_the_mean_size": 2.9, "mean_absolute_difference_in_changes_between_members_as_percent_of_their_mean_size": 7.9}, "PBEsol against r²SCAN+rVV10": {"on_each_member's_sign": {"agree": 3, "disagree": 0}, "on_each_pair's_order": {"agree": 3, "disagree": 0}, "mean_difference": -80.7, "mean_absolute_difference_as_percent_of_the_mean_size": 2.3, "mean_absolute_difference_in_changes_between_members_as_percent_of_their_mean_size": 15.8}}}, {"quantity": "the harmonic wavenumber of the mean N–H stretch of hydrogen-bonded NH on two A, after the step, in cm⁻¹", "methods_and_checks": ["Plane-wave PAW DFT on slabs in VASP 6.6.1, with each method's force constants at its own minimum, for the atoms around the named group alone. In the quantity's name, M stands for an added group's central atom, A for one of the face's own atoms other than C, N, O or a chalcogen, and Hal for a halogen. A mean is over r²SCAN+rVV10's modes of that motion, by our code's assignment, whatever their phase or intensity, so neither it nor a highest mode need be where a member's band peaks. The other methods' modes are matched to those. Anharmonicity, which these values lack, lowers a stretch of H by about 4%, or more if it's hydrogen-bonded. Against 27 measured bands of groups on oxides and nitrides, mostly as powders or films, r²SCAN+rVV10's wavenumbers (with anharmonicity for stretches of H, and otherwise harmonic) are a median 1.5% off, or 27 cm⁻¹, with 11 too high. 25 are within 6%, and the worst is 9% off. Of 24 differences of 20 cm⁻¹ or more between like bands, 19 have the right sign, and their median error is 60%. 2 more measured bands couldn't be matched with a calculated one. 1 hadn't finished, and couldn't turn the verdict. That missed our marks, which were a median of 2.5%, nine in ten within 6%, four signs in five, and differences to 50%."], "members": [{"member": "0", "note": "Here it's the mean N–H stretch of hydrogen-bonded NH on two Si.", "r²SCAN+rVV10": 3103.0, "rev-vdW-DF2": 2966.0, "PBEsol": 2835.0}, {"member": "2", "note": "Here it's the mean N–H stretch of hydrogen-bonded NH on two Si. Its own record lists a doubt.", "r²SCAN+rVV10": 3406.0, "rev-vdW-DF2": 3202.0, "PBEsol": 2979.0}], "agreement": {"margin": 10.0, "all methods": {"on_each_member's_sign": {"agree": 2, "disagree": 0}, "on_each_pair's_order": {"agree": 1, "disagree": 0}}, "rev-vdW-DF2 against r²SCAN+rVV10": {"on_each_member's_sign": {"agree": 2, "disagree": 0}, "on_each_pair's_order": {"agree": 1, "disagree": 0}, "mean_difference": -170.0, "mean_absolute_difference_as_percent_of_the_mean_size": 5.2, "mean_absolute_difference_in_changes_between_members_as_percent_of_their_mean_size": 22.1}, "PBEsol against r²SCAN+rVV10": {"on_each_member's_sign": {"agree": 2, "disagree": 0}, "on_each_pair's_order": {"agree": 1, "disagree": 0}, "mean_difference": -348.0, "mean_absolute_difference_as_percent_of_the_mean_size": 10.7, "mean_absolute_difference_in_changes_between_members_as_percent_of_their_mean_size": 52.5}}}, {"quantity": "the harmonic wavenumber of the mean scissor of NH₂ on M, after the step, in cm⁻¹", "methods_and_checks": ["Plane-wave PAW DFT on slabs in VASP 6.6.1, with each method's force constants at its own minimum, for the atoms around the named group alone. In the quantity's name, M stands for an added group's central atom, A for one of the face's own atoms other than C, N, O or a chalcogen, and Hal for a halogen. A mean is over r²SCAN+rVV10's modes of that motion, by our code's assignment, whatever their phase or intensity, so neither it nor a highest mode need be where a member's band peaks. The other methods' modes are matched to those. Anharmonicity, which these values lack, lowers a stretch of H by about 4%, or more if it's hydrogen-bonded. Against 27 measured bands of groups on oxides and nitrides, mostly as powders or films, r²SCAN+rVV10's wavenumbers (with anharmonicity for stretches of H, and otherwise harmonic) are a median 1.5% off, or 27 cm⁻¹, with 11 too high. 25 are within 6%, and the worst is 9% off. Of 24 differences of 20 cm⁻¹ or more between like bands, 19 have the right sign, and their median error is 60%. 2 more measured bands couldn't be matched with a calculated one. 1 hadn't finished, and couldn't turn the verdict. That missed our marks, which were a median of 2.5%, nine in ten within 6%, four signs in five, and differences to 50%."], "members": [{"member": "1", "note": "Here it's the mean scissor of NH₂ on Hf.", "r²SCAN+rVV10": 1550.0, "rev-vdW-DF2": 1506.0, "PBEsol": 1477.0}, {"member": "2", "note": "Here it's the mean scissor of NH₂ on Hf. Its own record lists a doubt.", "r²SCAN+rVV10": 1554.0, "rev-vdW-DF2": 1510.0, "PBEsol": 1481.0}], "agreement": {"margin": 10.0, "all methods": {"on_each_member's_sign": {"agree": 2, "disagree": 0}, "on_each_pair's_order": {"agree": 0, "disagree": 0, "too_close_to_tell": 1}}, "rev-vdW-DF2 against r²SCAN+rVV10": {"on_each_member's_sign": {"agree": 2, "disagree": 0}, "on_each_pair's_order": {"agree": 0, "disagree": 0, "too_close_to_tell": 1}, "mean_difference": -44.0, "mean_absolute_difference_as_percent_of_the_mean_size": 2.8, "mean_absolute_difference_in_changes_between_members_as_percent_of_their_mean_size": null}, "PBEsol against r²SCAN+rVV10": {"on_each_member's_sign": {"agree": 2, "disagree": 0}, "on_each_pair's_order": {"agree": 0, "disagree": 0, "too_close_to_tell": 1}, "mean_difference": -73.0, "mean_absolute_difference_as_percent_of_the_mean_size": 4.7, "mean_absolute_difference_in_changes_between_members_as_percent_of_their_mean_size": null}}}]}